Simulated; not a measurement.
{"formula": "Zr6O2N", "space_group": "Pnnm", "property": "band gap", "method": {"name": "HSE06, without phonons or spin–orbit coupling", "program": "dft", "known_error": "In our tests HSE06 closed several narrow gaps, of up to 0.3 eV, and an optical one of 0.75 eV. A zero can also be false where the real crystal has a lower symmetry."}, "notes": ["The calculation keeps the crystal's symmetry, so it could miss a gap that needs orbitals or charges to order, or atoms to pair."], "structure": {"cell": {"a": 5.187, "b": 5.664, "c": 9.808}, "sites": [["Zr", "4g", 0.2556, 0.1751, 0], ["Zr", "8h", 0.2484, 0.6602, 0.168], ["O", "4e", 0, 0, 0.161], ["N", "2c", 0, 0.5, 0]], "relaxed_in": "r²SCAN", "starting_structure": "a calculated one from the Alexandria database"}, "values": {"band_gap_eV": 0.0}, "ground_state": {"method": "r²SCAN", "program": "dft", "energy_above_hull_meV_per_atom": 20, "band_gap_eV": 0.0, "magnetic_order": "none"}, "run_times": {"this_property": ["HSE06 single point with band energies (18 atoms, 64 k-points, bands at 5 k-points): 4.3 min on 16 vCPUs (AMD EPYC)."]}}